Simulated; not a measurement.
{"formula": "Sr2AgAl4Si3", "space_group": "P-4m2", "property": "orbital make-up of the electronic states", "method": {"name": "r²SCAN, with Löwdin's projections of the states", "program": "our DFT code", "known_error": "In our tests on 61 crystals, our DFT code and VASP agreed within 0.05 eV on a centre and 1 point on a share nine times in ten, but another choice of orbitals often changes a share by 10 to 60% of itself, and typically moves a centre by 0.1 eV, or by 0.3 for an early metal's d and 0.7 for a metal's p."}, "notes": ["Our DFT code projects the states on free atoms' orbitals, made orthogonal by Löwdin's method, and our own script averages over energy, so counts and shares are approximate.", "A shell's centre is the mean energy of the middle 80% of its filled states, over all its element's atoms, and its marks are the means around their 10% and 90% points. Its count includes its share of the bonds, so a formally empty shell has one too.", "Energies are from the Fermi level, and states are counted down to −12 eV, or −17 for Al 3p and Si 3p. A shell may have gaps between its marks, so its centre is a mean and needn't be a level. Weight in a distant band can pull a mark far out, and the centre too.", "Densities of states are of both spins, and are converged to about 5%, except beside narrow peaks and in dips. Those at the Fermi level are averaged over about 0.1 eV, so beside a steep edge they take in its tail.", "The rest of the states lies in shells that aren't named, such as most elements' outer s, or in no orbital, as between the atoms. Most metals' empty p shells aren't projected on, so their neighbours' counts and shares take in part of that weight.", "The empty d shell of Sr is projected on for the shares, and not for the counts.", "The d shell of Sr is wide enough to take in part of the neighbours' states, so its weight at the Fermi level can be too high."], "values": {"filled_shells": {"Ag 4d": {"electrons_per_atom": 9.8, "centre_eV": -5.88, "lower_mark_eV": -6.7, "upper_mark_eV": -4.8}, "Al 3p": {"electrons_per_atom": 2.3, "centre_eV": -4.09, "lower_mark_eV": -9.4, "upper_mark_eV": -0.9}, "Si 3p": {"electrons_per_atom": 3.2, "centre_eV": -3.8, "lower_mark_eV": -6.7, "upper_mark_eV": -1.6}}, "states_at_the_fermi_level_per_eV_per_atom": 0.31, "mean_states_per_eV_per_atom_in_ranges_from_the_fermi_level": {"−1.5 to 0 eV": 0.28, "−0.3 to 0 eV": 0.23, "0 to 0.3 eV": 0.32, "0 to 1.5 eV": 0.47}, "shares_at_the_fermi_level_percent": {"Al 3p": 34, "Sr 4d": 21, "Si 3p": 13, "Ag 4d": 2, "the rest": 31}, "states_at_the_fermi_level_per_eV_per_atom_of_its_element": {"Sr 4d": 0.33, "Ag 4d": 0.053, "Al 3p": 0.26, "Si 3p": 0.13}}, "structure": {"cell": {"a": 4.491, "c": 10.304}, "sites": [["Sr", "2g", 0, 0.5, 0.2448], ["Ag", "1a", 0, 0, 0], ["Al", "1c", 0.5, 0.5, 0.5], ["Al", "1d", 0, 0, 0.5], ["Al", "2g", 0, 0.5, 0.873], ["Si", "1b", 0.5, 0.5, 0], ["Si", "2g", 0, 0.5, 0.6247]], "relaxed_in": "r²SCAN", "starting_structure": "a calculated one from the Alexandria database"}, "ground_state": {"method": "r²SCAN", "program": "our DFT code", "energy_above_hull_meV_per_atom": 101, "magnetic_order": "none"}, "notes_on_the_results": {"notes": ["Within 1.5 eV of the Fermi level the density of states, per eV and atom and averaged over about 0.1 eV, is highest (0.64) at the upper end of that range. Within 1.5 eV of the Fermi level it is lowest (0.15) at −0.30 eV."]}, "run_times": {"this_property": ["Our DFT code, r²SCAN single point with density of states, 2 runs (10 atoms, 256 k-points, 1,575-point k-mesh for the density of states): 21 to 23 s each on 16 vCPUs (AMD EPYC).", "Of these, the runs added for the analysis of the shells (methods run: r²SCAN) used 5.6 vCPU-minutes.", "Of these, the runs added for the analysis of the Fermi level (methods run: r²SCAN) used 6.1 vCPU-minutes.", "A calculation may also rest on runs that weren't added for it."]}}